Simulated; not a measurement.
{"formula": "C14H16B2FeO4", "space_group": "C2/m", "property": "Mössbauer parameters", "of": {"nucleus": "57Fe"}, "method": {"name": "r²SCAN+rVV10", "program": "dft", "known_error": "In our tests its isomer shifts missed 37 measured ones by 0.07 mm/s on average, and its splittings were typically a quarter off, but far more in FeSi, FeP and FeSe and where d orbitals are nearly degenerate."}, "notes": ["The parameters are for atoms at rest. Velocities are for the γ ray of 14.41 keV. The splitting has the sign of eQVzz, for the excited level's tabulated quadrupole moment Q of +160 mb (Stone, IAEA, INDC(NDS)-0833, 2021).", "The isomer shift is against α-iron, at room temperature, from the density at the nucleus by a straight line that is fitted to the measured shifts of 37 sites.", "The remaining notes are on the crystal's structure and ground state.", "In a crystal of molecules, the gap in r²SCAN+rVV10 was typically 35 to 45% narrower than by G₀W₀ in our tests."], "structure": {"cell": {"a": 6.921, "b": 9.763, "c": 9.762, "beta": 104.93}, "sites": [["Fe", "2a", 0, 0, 0], ["H", "8j", 0.0448, 0.3774, 0.361], ["H", "8j", 0.1212, 0.2232, 0.1829], ["H", "8j", 0.1427, 0.3611, 0.9795], ["H", "8j", 0.2344, 0.3777, 0.5233], ["B", "4i", 0.0875, 0, 0.6999], ["C", "4i", 0.0727, 0, 0.2163], ["C", "8j", 0.1536, 0.1181, 0.1629], ["C", "8j", 0.1892, 0.4209, 0.4167], ["C", "8j", 0.2182, 0.4267, 0.9209], ["O", "8j", 0.1644, 0.1175, 0.6581]], "relaxed_in": "r²SCAN+rVV10", "starting_structure": "a measured one from the Crystallography Open Database"}, "values": {"sites": {"Fe": {"isomer_shift_mm_per_s": 0.41, "quadrupole_splitting_mm_per_s": 1.88, "Vzz_1e21_V_per_m2": 11.2, "asymmetry": 0.29, "Vzz_axis": "at 36° to its shortest bond (to C)"}}}, "ground_state": {"method": "r²SCAN+rVV10", "program": "dft", "energy_above_hull_meV_per_atom": 244, "magnetic_order": "none"}, "notes_on_the_results": {"notes": ["By Löwdin's projections, Fe's d orbitals hold 6.87 electrons, and dxy + dx²−y² − (dxz + dyz)/2 − dz² is +0.62, with z along the axis of Vzz. These counts move charge from anions to cations, so they compare only between sites with like neighbours, and to about 0.03 electron. A positive imbalance makes Vzz more positive, but uneven p orbitals, which aren't counted, often outweigh it.", "The remaining notes are on the crystal's structure and ground state.", "Its volume ends 6% smaller than in the measured structure from which it began. The calculation leaves out thermal and zero-point expansion."]}, "run_times": {"this_property": ["r²SCAN+rVV10 single point with electric field gradients (37 atoms, 135 k-points): 11 s on 16 vCPUs (AMD EPYC).", "r²SCAN+rVV10 single point (37 atoms, 135 k-points): 38 s on 16 vCPUs (Intel Xeon).", "Together these used 13 vCPU-minutes."]}}